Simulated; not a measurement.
{"formula": "Ta2Ni3Si", "space_group": "R-3m", "property": "optical response and colour of a metal", "method": {"name": "r²SCAN", "program": "dft", "known_error": "In our tests on 21 metals, its reflectance near 633 nm missed the measured one by 4 percentage points in the median, but by 19 to 28 in copper, TiN and AuAl₂, and in an earlier test by 38 in VN."}, "notes": ["The spectrum is that of independent particles, without local fields or spin–orbit coupling. The free electrons' damping isn't calculated, but taken as 0.1 eV. The transitions between bands are smeared by 0.1 eV, and their lifetimes, which would smooth peaks and dips, are left out.", "A reflectance is a flat surface's at normal incidence, and the colour is that of its mirror reflection in daylight. They and ε are means over polarisations. The film is free-standing and has that mean ε, and the sunlight is AM1.5G. The sphere is far smaller than the wavelength, and a value for a range is a mean over photon energy.", "These are the figures of the magnetic order that is given, and can change much with that order. The plasma energy and colour can be far off if the moments are false.", "The lowest plasmon is taken as the first energy at which ε₁ rises through zero with an ε₂ under 2, or under 5 if that zero is sharp. The strongest peak of energy loss can lie far higher. Over 8 eV ε₁ often grazes zero, so the plasmon can be many eV wide, and another zero could have counted. Its energy hasn't been tested against measurement.", "The remaining notes are on the crystal's structure and ground state.", "r²SCAN can give a metal moments that are too large, or that the real one lacks, and can choose the wrong order."], "structure": {"cell": {"a": 4.819, "c": 11.47}, "sites": [["Ta", "6c", 0, 0, 0.3753], ["Ni", "9d", 0.5, 0, 0.5], ["Si", "3a", 0, 0, 0]], "relaxed_in": "r²SCAN", "starting_structure": "a calculated one from the Alexandria database"}, "values": {"unscreened_plasma_energy_of_free_electrons_eV": 3.63, "least_unscreened_plasma_energy_over_polarisations_eV": 3.35, "polarisation_of_plasmon_and_onset": "along c", "lowest_plasmon_eV": 20.88, "interband_onset_eV": null, "reflectance_percent": {"450 nm": 52, "550 nm": 52, "633 nm": 55, "650 nm": 57}, "permittivity_at_633_nm": {"ε1": -1.1, "ε2": 21}, "interband_ε2": {"0.5 eV": 62, "0.75 eV": 49, "1 eV": 45, "1.25 eV": 37, "1.5 eV": 30, "2 eV": 20, "3 eV": 15, "5 eV": 11}, "plasmonic_quality_−ε1/ε2_at_633_nm": 0.05, "colour_CIELAB": {"L*": 77, "a*": 2, "b*": 1, "C*": 3}, "sunlight_absorbed_by_an_opaque_piece_percent": 42, "daylight_through_a_10_nm_film_percent": 23, "width_of_hyperbolic_range_eV": 0.0, "absorption_of_a_small_sphere_in_water_um2_per_um3": {"400 to 700 nm": 14, "700 to 1350 nm": 4.3}, "mean_interband_ε2_from_800_to_2500_nm": 43}, "ground_state": {"method": "r²SCAN", "program": "dft", "energy_above_hull_meV_per_atom": 14, "magnetic_order": "ferromagnetic"}, "notes_on_the_results": {"notes": ["The free electrons' plasma energy is 3.63 eV (3.4 across c and 4.1 along c). The plasmon is given for light polarised along c, where the crystal conducts best. That polarisation's ε₁ first rises through zero at 2.11 eV, but with an ε₂ of 17 that is too damped to count as a plasmon. The lowest zero that is sharp, or has little loss, is the plasmon at 20.88 eV.", "For light polarised along c, the ε₂ of the transitions between bands is already over 1 at 0.3 eV, the lowest energy that is looked at, so no onset is given. A clear window, in which it stays under 1 just above the plasmon, is looked for only where the plasmon lies under 5 eV.", "The absorption of a small sphere of it in water has no strong, clear peak between 0.5 and 5 eV, but rises to 47 μm² per μm³ by 5 eV. The sphere's plasmon needs ε₁ near −3.5 and a small ε₂.", "From 0.57 eV to 1.82 eV, ε₁ is negative for one polarisation and positive for another, and that is the widest of several such stretches. But to count as hyperbolic it has to be larger in size than ε₂ in both, and no such range is 0.05 eV wide. Within that stretch it comes nearest at 0.73 eV, where ε is 7.1 + 50i across c and −8.3 + 59i along c."]}, "run_times": {"this_property": ["r²SCAN single point with independent-particle optics (6 atoms, 11×11×11 k-mesh, 95 bands, k·p interpolation between the k-points, spin-polarised): 3.1 min on 4 vCPUs (Intel Xeon)."]}}